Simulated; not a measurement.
{"formula": "Sc2TaC3", "space_group": "C2/m", "property": "optical response and colour of a metal", "method": {"name": "r²SCAN", "program": "dft", "known_error": "In our tests on 21 metals, its reflectance near 633 nm missed the measured one by 4 percentage points in the median, but by 19 to 28 in copper, TiN and AuAl₂, and in an earlier test by 38 in VN."}, "notes": ["The spectrum is that of independent particles, without local fields or spin–orbit coupling. The free electrons' damping isn't calculated, but taken as 0.1 eV. The transitions between bands are smeared by 0.1 eV, and their lifetimes, which would smooth peaks and dips, are left out.", "A reflectance is a flat surface's at normal incidence, and the colour is that of its mirror reflection in daylight. They and ε are means over polarisations. The film is free-standing and has that mean ε, and the sunlight is AM1.5G. The sphere is far smaller than the wavelength, and a value for a range is a mean over photon energy.", "The lowest plasmon is taken as the first energy at which ε₁ rises through zero with an ε₂ under 2, or under 5 if that zero is sharp. The strongest peak of energy loss can lie far higher. Over 8 eV ε₁ often grazes zero, so the plasmon can be many eV wide, and another zero could have counted. Its energy hasn't been tested against measurement."], "values": {"unscreened_plasma_energy_of_free_electrons_eV": 4.79, "least_unscreened_plasma_energy_over_polarisations_eV": 4.54, "polarisation_of_plasmon_and_onset": "none, as they are those of the mean ε", "lowest_plasmon_eV": 21.0, "interband_onset_eV": null, "reflectance_percent": {"450 nm": 40, "550 nm": 41, "633 nm": 47, "650 nm": 48}, "permittivity_at_633_nm": {"ε1": -1.4, "ε2": 12}, "interband_ε2": {"0.5 eV": 53, "0.75 eV": 36, "1 eV": 17, "1.25 eV": 13, "1.5 eV": 13, "2 eV": 11, "3 eV": 9.6, "5 eV": 7.6}, "plasmonic_quality_−ε1/ε2_at_633_nm": 0.12, "colour_CIELAB": {"L*": 71, "a*": 3, "b*": 3, "C*": 4}, "sunlight_absorbed_by_an_opaque_piece_percent": 44, "daylight_through_a_10_nm_film_percent": 39, "width_of_hyperbolic_range_eV": 0.0, "absorption_of_a_small_sphere_in_water_um2_per_um3": {"400 to 700 nm": 21, "700 to 1350 nm": 8.7}, "mean_interband_ε2_from_800_to_2500_nm": 24}, "structure": {"cell": {"a": 5.599, "b": 9.697, "c": 5.627, "beta": 109.47}, "sites": [["Sc", "2a", 0, 0, 0], ["Sc", "2d", 0, 0.5, 0.5], ["Sc", "4g", 0, 0.3344, 0], ["Ta", "4h", 0, 0.1675, 0.5], ["C", "4i", 0.2341, 0, 0.7382], ["C", "8j", 0.2485, 0.1727, 0.2642]], "relaxed_in": "r²SCAN", "starting_structure": "a calculated one from the Alexandria database"}, "ground_state": {"method": "r²SCAN", "program": "dft", "energy_above_hull_meV_per_atom": 69, "magnetic_order": "none"}, "notes_on_the_results": {"notes": ["The free electrons' plasma energy is 4.79 eV (5.0 at 14° from c, 4.8 at 33° from a and 4.5 along b). The mean ε₁ first rises through zero at 2.16 eV, but with an ε₂ of 11 that is too damped to count as a plasmon. The lowest zero that is sharp, or has little loss, is the plasmon at 21.00 eV.", "Up to 8 eV, the mean ε₂ of the transitions between bands has a local peak of 8.7 at 6.3 eV. It is already over 1 at 0.3 eV, the lowest energy that is looked at, so no onset is given. A clear window, in which it stays under 1 just above the plasmon, is looked for only where the plasmon lies under 5 eV.", "At 633 nm, depending on the polarisation, the reflectance runs from 44 to 50%, a contrast of 5 points by the unrounded values.", "The absorption of a small sphere of it in water has no strong, clear peak between 0.5 and 5 eV. The sphere's plasmon needs ε₁ near −3.5 and a small ε₂.", "From 3.18 eV to 3.50 eV, ε₁ is negative for one polarisation and positive for another, and that is the widest of several such stretches. But to count as hyperbolic it has to be larger in size than ε₂ in both, and no such range is 0.05 eV wide. Within that stretch it comes nearest at 3.32 eV, where ε is −1.0 + 9.3i along a and 1.9 + 6.7i perpendicular to the ab plane."]}, "run_times": {"this_property": ["r²SCAN single point with independent-particle optics (12 atoms, 8×8×8 k-mesh, 125 bands, k·p interpolation between the k-points): 63 s on 16 vCPUs (AMD EPYC)."]}}